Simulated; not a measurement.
{"molecule": "ZrHCl", "what": "The cross section and rate for the ionisation of chlorohydridozirconium by electrons, with its polarisability, in the gas", "formula": "HClZr", "about": "Each species is calculated as one molecule in vacuum, in its lowest form found. Molecules are chosen to fill series, and some have never been made.", "series": ["The ions of MHCl, in the gas", "The ions of ZrClX, in the gas", "The ions of ZrHX, in the gas", "The ions of ZrHₙCl, in the gas", "The ions of ZrH₂₋ₙClₙ, in the gas", "The ions of ZrHClₙ, in the gas"], "method": {"structure": "The lowest form found of the neutral, a triplet, from starts that the learned potential OrbMol-v2 proposed. It was relaxed in ωB97X-D3(BJ), in PySCF.", "cross_section": "The binary-encounter-Bethe (BEB) model of Kim and Rudd (Phys. Rev. A 50, 3954), a formula with no fitted constant, on the binding and kinetic energies of Hartree–Fock orbitals from PySCF 2.15.1. Those are in def2-TZVP. The level with the largest share (99%) of the orbital that ωB97X-D3(BJ)'s ion lacks is moved to ωB97M-V's vertical ionisation energy, as is any that lies above that, and the others keep Hartree–Fock's energies, which are often too deep. The rates depend strongly on those levels, so they're rougher than the peak. It's the total over all the ions that a collision gives, but leaves out excitation followed by autoionisation. Orbitals of like energies are listed together. Atoms beyond Ne have that basis uncontracted, and SBKJC core potentials, after Huo and Kim (Chem. Phys. Lett. 319, 576). Ionisation from those cores is left out.", "on_G₀W₀'s_levels": "The same sum, on ωB97X-D3(BJ)'s orbitals in that basis, with their binding energies from PySCF's G₀W₀ (density-fitted, by analytic continuation), and with no level moved. Each estimates a band of the photoelectron spectrum, without spin–orbit coupling, though beyond about 20 eV a real band often breaks up into satellites. Levels that DFT puts deeper than 40 eV only keep DFT's energies, and are marked so. A level's make-up is Löwdin's, in the free atoms' orbitals. Each spin has levels of its own, which only roughly stand for the ion's multiplets.", "dipole_and_polarisability": "ωB97M-V without its VV10 term, in PySCF, with all electrons in x2c-TZVPPall and diffuse functions. The polarisability is the electronic part alone, from the dipole in small static fields."}, "checks_against_measurements": ["On 1 measured peak cross section of a transition metal's compound, BEB on Hartree–Fock's levels is off by 0.30 Å² (2.0%), but that is too few to judge. BEB on G₀W₀'s levels is off by 9.7%.", "The rates, and the cross sections away from the peak, aren't checked.", "On 23 measured first photoelectron bands of transition metals' compounds (mostly closed shells), G₀W₀ is off by a mean of 0.25 eV (2.6%) and at most 0.7 eV, which passes the limit of 5% that was set beforehand. Their deeper levels aren't checked.", "On 16 measured polarisabilities (of hydrides, halides, three metallocenes and OsO4), ωB97M-V is off by a mean of 0.31 Å³ (3.6%), which passes the limit of 6% that was set beforehand, as do its trends. It had no case like this one, so this counts as unchecked."], "vertical_ionisation_energy_eV": {"ωB97M-V": 7.17, "PBE0-D3(BJ)": 7.3, "r²SCAN-D4": 7.36, "B2GP-PLYP-D3(BJ)": 7.25, "CCSD(T)": 7.27}, "Hartree–Fock_orbitals_[binding_eV,kinetic_eV,electrons]": [[7.6, 19.8, 1, "moved to the ionisation energy"], [9.2, 37.7, 1], [11.0, 17.5, 2], [12.5, 22.1, 4], [13.4, 24.9, 2], [28.5, 16.0, 2], [40.1, 41.7, 2], [40.9, 40.0, 1], [42.5, 40.5, 3], [68.0, 27.8, 1], [69.5, 27.5, 1]], "BEB_cross_section_Å²": {"8 eV": 0.164, "10 eV": 0.614, "12 eV": 1.23, "15 eV": 2.8, "20 eV": 5.08, "30 eV": 7.49, "50 eV": 8.94, "70 eV": 9.0, "100 eV": 8.45, "200 eV": 6.4, "500 eV": 3.64, "1000 eV": 2.18}, "its_peak": {"eV": 60, "Å²": 9.06}, "BEB_rate_coefficient_for_Maxwellian_electrons_m³_per_s": {"kT = 2 eV": {"value": 7.7e-16, "with_the_methods'_highest_and_lowest_ionisation_energies": [7e-16, 7.7e-16]}, "kT = 3 eV": {"value": 4.2e-15, "with_the_methods'_highest_and_lowest_ionisation_energies": [4e-15, 4.2e-15]}, "kT = 5 eV": {"value": 2e-14, "with_the_methods'_highest_and_lowest_ionisation_energies": [2e-14, 2e-14]}, "kT = 10 eV": {"value": 8.2e-14, "with_the_methods'_highest_and_lowest_ionisation_energies": [8.1e-14, 8.2e-14]}}, "on_G₀W₀'s_levels": {"G₀W₀_levels_[binding_eV,kinetic_eV,electrons,make-up]": [[7.3, 21.8, 1, "49% Zr 5s, 44% Zr 4d"], [7.6, 37.3, 1, "94% Zr 4d"], [10.3, 18.2, 2, "62% H 1s"], [11.8, 22.4, 4, "88% Cl 3p"], [12.6, 25.2, 2, "82% Cl 3p"], [24.1, 16.0, 2, "90% Cl 3s"], [36.6, 40.9, 3, "99% Zr 4p"], [37.8, 40.6, 3, "99% Zr 4p"], [60.8, 27.8, 2, "99% Zr 4s", "DFT's"]], "BEB_cross_section_Å²": {"8 eV": 0.17, "10 eV": 0.763, "12 eV": 1.59, "15 eV": 3.49, "20 eV": 5.92, "30 eV": 8.5, "50 eV": 10.0, "70 eV": 10.0, "100 eV": 9.38, "200 eV": 7.06, "500 eV": 3.99, "1000 eV": 2.38}, "its_peak": {"eV": 59, "Å²": 10.1}, "BEB_rate_coefficient_for_Maxwellian_electrons_m³_per_s": {"kT = 2 eV": 9.5e-16, "kT = 3 eV": 5.2e-15, "kT = 5 eV": 2.4e-14, "kT = 10 eV": 9.5e-14}, "agreement": "Its first level, at 7.30 eV, is 2% above ωB97M-V's vertical ionisation energy. Its peak is 12% above that on Hartree–Fock's levels, and its rate at kT = 3 eV is 23% above theirs."}, "in_ωB97M-V": {"dipole_moment_D": 2.94, "mean_polarisability_Å³": 13.4}, "atoms_in_ωB97X-D3(BJ)_Å": "Zr 0.000 0.000 0.000; H -0.455 -1.817 0.059; Cl 1.857 0.997 1.029", "run_times": ["ωB97X-D3(BJ) relaxations of a neutral species, with its vibrations, and its single points in four functionals and with spin–orbit coupling, and its ions at that structure, its Hartree–Fock orbitals and its dipole in small fields, in PySCF (3 atoms): 264 s on 4 vCPUs (AMD EPYC).", "ωB97X-D3(BJ) single points of a neutral and its cation, with the neutral's Hartree–Fock orbitals and G0W0 levels, in PySCF (3 atoms): 32 s on 4 vCPUs (Intel Xeon)."]}